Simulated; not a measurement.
{"formula": "CuRh3O6", "space_group": "Cmmm", "property": "band gap", "method": {"name": "HSE06, without phonons or spin–orbit coupling", "program": "dft", "known_error": "In our tests HSE06 left no gap in two magnets that are measured to have one of about 1 eV or more."}, "notes": ["The calculation keeps the crystal's symmetry, so it could miss a gap that needs orbitals or charges to order, or atoms to pair.", "An atomic sphere holds only a third to three quarters of a 4d or 5d ion's spin.", "The remaining notes are on the crystal's structure and ground state.", "r²SCAN binds monovalent Cu in oxides too weakly against divalent Cu and the metal, by about 0.1 eV for each Cu atom in our test against measurement. So it makes Cu₂O unstable against CuO and Cu, though the real one is stable.", "Without a U, r²SCAN can turn an insulating oxide or halide with moments into a metal.", "r²SCAN can give a metal moments that are too large, or that the real one lacks, and can choose the wrong order."], "caution": "Some of these results are doubtful; see the notes after them.", "structure": {"cell": {"a": 7.225, "b": 9.923, "c": 3.031}, "sites": [["Cu", "2a", 0, 0, 0], ["Rh", "2b", 0.5, 0, 0], ["Rh", "4f", 0.25, 0.25, 0.5], ["O", "4j", 0, 0.1394, 0.5], ["O", "8p", 0.1828, 0.3635, 0]], "relaxed_in": "r²SCAN", "starting_structure": "a calculated one from the Open Quantum Materials Database"}, "values": {"band_gap_eV": 0.0, "sizes_of_the_largest_moments_within_atomic_spheres_μB": {"Cu": 0.73, "Rh": 0.27}}, "ground_state": {"method": "r²SCAN", "program": "dft", "energy_above_hull_meV_per_atom": 69, "band_gap_eV": 0.0, "magnetic_order": "antiferromagnetic", "kind_of_order_is_decided_in_this_method": false}, "notes_on_the_results": {"notes": ["HSE06's run for the gap ends with other moments than the ground state's: the net moment per formula unit goes from 0.00 to 0.40 μB.", "The remaining notes are on the crystal's structure and ground state.", "The magnetic order is undecided, since the lowest states are too close to rank with confidence."]}, "run_times": {"this_property": ["HSE06 single point with band energies, 2 runs (20 atoms, 75 k-points, bands at 12 k-points, spin-polarised): 3.6 to 5.0 min each on 16 vCPUs (AMD EPYC).", "PBEsol+U single point, 6 runs (20 atoms, 16 k-points, spin-polarised): 11 to 31 s each on 4 vCPUs (AMD EPYC), summing to 1.7 min.", "PBEsol+U search for the lowest filling of the orbitals (20 atoms, 16 k-points, spin-polarised, light settings): 62 s on 4 vCPUs (AMD EPYC).", "Together these used 2.5 vCPU-hours."]}}